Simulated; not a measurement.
{"formula": "RbInIBr", "space_group": "P4/mmm", "property": "spin–orbit splittings at the band edges", "method": {"name": "r²SCAN with spin–orbit coupling", "program": "dft", "known_error": "In our tests on 11 semiconductors with no atom heavier than tellurium, r²SCAN's split-off energies were typically 5% under the measured ones (in Carrier and Wei, arXiv:cond-mat/0403409), while its gaps are usually too narrow, and its spin splittings have had only one test against measurement (Sakano et al., arXiv:1205.3005)."}, "notes": ["The bands, and so the gap, were made self-consistent with spin–orbit coupling, with no atom moved.", "The crystal has an inversion, which with time reversal keeps every level twofold, so no band's spins are split.", "The remaining notes are on the crystal's structure and ground state.", "The gap of a halide in r²SCAN+rVV10 is typically 25 to 35% too narrow, by our tests."], "values": {"r²SCAN_gap_without_the_coupling_eV": 1.92, "r²SCAN_gap_with_the_coupling_eV": 1.86, "valence_top_at": "R", "conduction_bottom_at": "R", "valence_spin_splitting_meV": 0, "valence_spin_splitting_coefficient_α_eV_Å": 0, "conduction_spin_splitting_meV": 0, "conduction_spin_splitting_coefficient_α_eV_Å": 0}, "structure": {"cell": {"a": 4.935, "c": 6.836}, "sites": [["Rb", "1a", 0, 0, 0], ["In", "1d", 0.5, 0.5, 0.5], ["I", "1c", 0.5, 0.5, 0], ["Br", "1b", 0, 0, 0.5]], "relaxed_in": "r²SCAN+rVV10", "starting_structure": "a calculated one from the Alexandria database"}, "ground_state": {"method": "r²SCAN+rVV10", "program": "dft", "energy_above_hull_meV_per_atom": 87, "magnetic_order": "none"}, "notes_on_the_results": {"notes": ["Without the coupling, neither edge is a threefold level that lies clear of the other bands, so no split-off energy is given."]}, "run_times": {"this_property": ["r²SCAN single point, 2 runs (4 atoms): 6 s (64 k-points) and 8 s (216 k-points) on 4 vCPUs (Intel Xeon).", "r²SCAN single point with band energies, 3 runs (4 atoms, 64 k-points): from 7 s (bands at 19 k-points) to 13 s (bands at 60 k-points) on 4 vCPUs (Intel Xeon), summing to 29 s.", "r²SCAN+SOC single point with band energies (4 atoms, 64 k-points, with a search for the band edges over many further k-points): 12 s on 16 vCPUs (Intel Xeon).", "Together these used 6.1 vCPU-minutes."]}}